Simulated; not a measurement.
{"formula": "Mn3CrTe4", "space_group": "P-3m1", "property": "band gap", "method": {"name": "HSE06, without phonons or spin–orbit coupling", "program": "The DFT code, with its own PAW data", "known_error": "In our tests on 44 magnetic insulators of 3d metals, HSE06 missed the measured gap, mostly an edge of absorption, by 0.7 eV on average, and was usually too wide."}, "notes": ["Spin–orbit coupling, which is left out, may narrow or close this gap.", "In our tests on 257 tellurides, it took 0.2 eV off the gap in the median, and up to 0.6.", "HSE06 can open a false gap in a magnetic chalcogenide, pnictide or intermetallic compound of V, Cr, Fe, Co or Ni that is really a metal, or make a real gap far too wide: in one of our tests three times the measured one.", "HSE06 with spin–orbit coupling isn't set up here for magnets.", "The remaining notes are on the crystal's structure and ground state.", "r²SCAN can give a metal moments that are too large, or that the real one lacks, and can choose the wrong order.", "r²SCAN's large moments on Mn made several metals' volumes over 5% too large in our tests.", "r²SCAN puts the magnetic metals Cr, Fe and Co too low in energy beside many of their compounds, so this crystal's energy above the hull may be too high."], "values": {"band_gap_eV": 0.35, "gap_type": null, "least_direct_gap_eV": null, "band_gap_with_spin_orbit_eV": null}, "structure": {"cell": {"a": 4.117, "c": 13.09}, "sites": [["Mn", "1a", 0, 0, 0], ["Mn", "2c", 0, 0, 0.2528], ["Cr", "1b", 0, 0, 0.5], ["Te", "2d", "1/3", "2/3", 0.1263], ["Te", "2d", "1/3", "2/3", 0.6207]], "relaxed_in": "r²SCAN", "starting_structure": "a calculated one from the Materials Project"}, "ground_state": {"method": "r²SCAN", "program": "dft", "energy_above_hull_meV_per_atom": 77, "band_gap_eV": 0.0, "band_gap_with_spin_orbit_eV": 0.0, "magnetic_order": "ferrimagnetic"}, "notes_on_the_results": {"notes": ["By itself the majority spin has a gap of 1.48 eV, and the minority spin one of 0.35.", "The band edges were sought over the whole zone, but the least direct gap wasn't.", "HSE06's state is the lowest that the DFT code found in a search among other orbitals, spin states and valences, in the ground state's cell and magnetic order.", "It lies 26 meV per atom below the state that HSE06 reaches without a search, which has no gap.", "Its electrons have less symmetry than the structure, which wasn't relaxed in that state.", "A distortion would probably widen the gap.", "The search can miss a lower state, and doesn't try orders of the charges or orbitals that need a larger cell.", "The gap is from a k-mesh of 98 points, and changes by under 1% on one of 300."]}, "run_times": {"this_property": ["HSE06 single point (8 atoms, 98 k-points, spin-polarised): 42 s on 16 vCPUs (Intel Xeon).", "HSE06 search for a lower state of the electrons (8 atoms, 98 k-points, spin-polarised): 20 min on 16 vCPUs (Intel Xeon).", "HSE06 single point with a search for the band edges (8 atoms, 98 k-points, spin-polarised): 20 s on 16 vCPUs (Intel Xeon).", "HSE06 single point with a search for the band edges, on a denser k-mesh (8 atoms, 300 k-points, spin-polarised): 98 s on 16 vCPUs (Intel Xeon).", "Together these used 6.1 vCPU-hours."]}}